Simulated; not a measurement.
{"formula": "BaMg2V2O8", "space_group": "R-3", "property": "elastic stiffness", "method": {"name": "r²SCAN, from the stresses under strains of about 1% with the atoms relaxed, at 0 K", "program": "dft", "known_error": "In our tests of r²SCAN on semiconductors and insulators without moments, the bulk modulus was typically 6% from the measured one (167 crystals), and the shear modulus 4%, mostly too high (57)."}, "notes": ["The constants are the independent ones, in Voigt's notation, with x along a and y in the plane of a and b.", "The first three moduli are a polycrystal's, as Hill's means of Reuss's and Voigt's bounds, and they give the sound speeds and the Debye temperature. The hydrostatic bulk modulus is a single crystal's, in the limit of zero pressure. The minimum conductivity is Cahill's estimate of what vibrations alone would carry in the same solid fully disordered, at high temperature, and isn't the crystal's.", "An elastically stable crystal can still have unstable vibrations.", "The remaining notes are on the crystal's structure and ground state.", "In our tests on thirteen oxides of pentavalent V, the gap in r²SCAN was from 13% narrower than the measured one to 30% wider, and more often wider."], "caution": "The crystal's structure or ground state is in some doubt; see the notes after the results.", "values": {"bulk_modulus_GPa": 73.7, "shear_modulus_GPa": 47.3, "young_modulus_GPa": 117, "poisson_ratio": 0.24, "elastically_stable": true, "elastic_constants_GPa": {"C11": 183, "C12": 68.3, "C13": 43.1, "C33": 71.6, "C44": 49.7, "C14": -8.5, "C15": 5.4}, "density_g_per_cm3": 4.15, "hydrostatic_bulk_modulus_GPa": 64.3, "bulk_modulus_bounds_GPa": [64.3, 83.0], "shear_modulus_bounds_GPa": [44.4, 50.3], "universal_anisotropy_index": 0.96, "bulk_over_shear_modulus": 1.56, "young_moduli_along_x_y_z_GPa": [143, 143, 56.8], "linear_compressibilities_along_x_y_z_per_TPa": [1.99, 1.99, 11.6], "longitudinal_sound_speed_km_per_s": 5.74, "transverse_sound_speed_km_per_s": 3.38, "mean_sound_speed_km_per_s": 3.74, "debye_temperature_K": 476, "minimum_lattice_thermal_conductivity_W_per_m_K": 1.3}, "structure": {"cell": {"a": 5.075, "c": 22.386}, "sites": [["Ba", "3a", 0, 0, 0], ["Mg", "6c", 0, 0, 0.1715], ["V", "6c", 0, 0, 0.4242], ["O", "6c", 0, 0, 0.3501], ["O", "18f", -0.0002, 0.3483, 0.7806]], "relaxed_in": "r²SCAN", "starting_structure": "a calculated one from the Open Quantum Materials Database"}, "ground_state": {"method": "r²SCAN", "program": "dft", "energy_above_hull_meV_per_atom": 6, "magnetic_order": "none"}, "notes_on_the_results": {"notes": ["The remaining notes are on the crystal's structure and ground state.", "The crystal lies 6 meV per atom above another structure of this formula, a measured one (COD 2002354) in space group I4_1/acd."]}, "run_times": {"this_property": ["r²SCAN relaxation in a fixed cell for the elastic constants, 5 runs (13 atoms, 108 k-points): from 5 s (1 step) to 15 s (5 steps) on 16 vCPUs (AMD EPYC), summing to 57 s."]}}